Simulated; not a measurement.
{"reaction": "Y(acac)3 + H2O → Y(OH)(acac)2 + Hacac", "what": "Exchange of acac in tris(acetylacetonato)yttrium with H2O, in the gas", "ligands": {"acac": "acetylacetonato", "OH": "hydroxo"}, "about": "Each species is calculated as one uncharged molecule in vacuum, in its lowest form found, whatever its form in a real solid, liquid or vapour. Molecules are chosen to fill series, and some have never been made.", "series": ["Exchange of acac in M(acac)3 with H2O, in the gas", "Exchange of X in YX3 with H2O, in the gas"], "method": {"program": "The DFT code, in Gaussian basis sets, with all electrons and scalar relativity (X2C).", "structures": "Shapes, conformers and spins were searched with the learned potential OrbMol-v2. The lowest few of each spin were then relaxed in PBE0-D3(BJ), which also gave the harmonic vibrations. That used x2c-TZVPPall on C and H, and the energies' basis on other atoms.", "energies": "Single points on those structures, each with a search for lower electronic states, in x2c-TZVPPall (quadruple zeta from K on) with added diffuse functions, and with no counterpoise correction. Open shells are unrestricted, and so is a singlet where that lowers it. Each species has the spin that is lowest in ωB97M-V, which is the main method. ωB97M(2) is a double hybrid.", "thermal_terms": "An ideal gas at 1 bar, of rigid rotors with PBE0-D3(BJ)'s unscaled harmonic vibrations. The entropy of modes under about 100 cm⁻¹ is damped by Grimme's formula. Only one conformer counts, so entropies and free energies of floppy molecules are rough. All the methods share these terms, and the spin–orbit shift.", "charges_and_bond_orders": "Intrinsic charges and spin populations come from the DFT code's own form of intrinsic atomic orbitals, and bond orders are Wiberg–Mayer indices in similar orbitals.", "spin_orbit_coupling": "Its shift is that of self-consistent two-component PBE0, in a triple-zeta basis with spin–orbit core potentials on heavy atoms. A light degenerate radical has its first-order lowering instead, and a free F, Cl or Br atom has its hydride's shift plus that lowering (an atom's from the DFT code's built-in PBE atom)."}, "check_against_measurements": "This reaction counts as unchecked, as the check had too few cases like it. On 30 measured exchange enthalpies (nearly all the mean, per ligand, of replacing all of a centre's halides, methyls or hydrides with HF or water), ωB97M-V is off by a mean of 5 kJ/mol (11%), and passes the marks that were set beforehand.", "check_of_the_search": "Of 139 random reactions that were searched again, with 2.5 times the effort and other random starts, 0 of 263 species and 2 of 32 saddles came out over 4 kJ/mol lower. The largest fall in a barrier was 41 kJ/mol (13%). The reaction enthalpies moved by a mean of 0.1 kJ/mol (0.04%). That leaves out 1 whose repeat hadn't ended.", "products_less_reactants": {"enthalpy_at_298_K_kJ_per_mol": {"ωB97M-V": 93.3, "PBE0-D3(BJ)": 85.4, "r²SCAN-D4": 86.7, "ωB97M(2)": 94.1}, "agreement": "The 4 values agree on its sign. They span 9 kJ/mol, or 9% of ωB97M-V's.", "its_parts_kJ_per_mol": {"ωB97M-V electronic energy": 94.3, "spin–orbit shift": 0.0, "PBE0-D3(BJ) zero-point energy": 3.7, "heating to 298 K": -4.6}, "PBE0-D3(BJ)_entropy_at_298_K_J_per_mol_K": 54, "ωB97M-V_Gibbs_energy_at_1_bar_kJ_per_mol": {"298 K": 77, "500 K": 65, "700 K": 52}, "D3(BJ)_dispersion's_part_of_PBE0's_value_kJ_per_mol": 10.6}, "barrier": {"path": "One step, in the reactant's spin, in which one molecule of the co-reactant binds to the centre, and passes a hydrogen to the leaving ligand's donor atom. No other mechanism was searched, and one may be faster. Any complex of the two reactants isn't calculated here. Where a Lewis acid meets a base such as NH3 or H2O, the barrier from their complex can be higher by 100 kJ/mol or more.", "no_result": "In 32 tries the learned potential OrbMol-v2 found no saddle point that joins these reactants and products. That doesn't show that there is none."}, "species": [{"species": "Y(acac)3", "name": "tris(acetylacetonato)yttrium", "formula": "C15H21O6Y", "spin": "singlet", "starts_relaxed": {"by the learned potential": 32, "by DFT, until clearly higher": 1}, "in_PBE0-D3(BJ)": {"bonds_to_the_centre": [{"ligand": "acac", "count": 3, "binds": "by 2 of its 2 possible donor atoms", "distances_Å": {"Y–O": [2.243, 2.244]}, "sum_of_those_bonds'_orders": 0.87, "ligand's_intrinsic_charge_e": -0.49}], "angles_degrees": {"O–Y–O": [76, 92, 93, 102, 162]}, "centre's_charge_e": {"intrinsic": 1.46, "Bader": 2.35}, "dipole_moment_D": 0.02, "highest_filled_level_eV": -6.43, "orbital_gap_eV": 5.24, "zero_point_energy_kJ_per_mol": 884.5, "entropy_at_298_K_J_per_mol_K": 742, "strongest_harmonic_infrared_bands_[cm⁻¹,km/mol]": [[1452, 384], [1474, 261], [1513, 411], [1576, 1321], [1652, 2284]], "atoms_Å": "Y 0.000 0.000 0.000; C -4.315 -1.113 1.045; C -3.124 -0.209 0.934; O -2.073 -0.726 0.460; C -3.234 1.123 1.351; C -2.192 2.053 1.284; C -2.424 3.453 1.770; O -1.036 1.805 0.836; H -4.560 -1.496 0.052; H -5.185 -0.615 1.468; H -4.050 -1.974 1.662; H -4.183 1.453 1.748; H -2.212 4.151 0.957; H -3.438 3.610 2.131; H -1.713 3.670 2.570; C 2.299 -1.155 3.783; C 1.726 -1.365 2.414; O 1.072 -0.399 1.929; C 1.937 -2.586 1.763; C 1.454 -2.885 0.484; C 1.734 -4.234 -0.109; O 0.783 -2.090 -0.232; H 2.845 -2.022 4.150; H 1.488 -0.915 4.474; H 2.963 -0.289 3.759; H 2.507 -3.344 2.280; H 0.785 -4.724 -0.334; H 2.257 -4.103 -1.059; H 2.324 -4.869 0.548; C -0.554 0.526 -4.511; C 0.127 0.703 -3.187; O -0.443 0.173 -2.192; C 1.323 1.427 -3.124; C 2.043 1.649 -1.945; C 3.309 2.451 -1.996; O 1.704 1.216 -0.807; H -1.567 0.930 -4.447; H -0.021 1.009 -5.328; H -0.650 -0.542 -4.719; H 1.714 1.842 -4.042; H 3.205 3.316 -1.338; H 3.554 2.787 -3.002; H 4.128 1.847 -1.603"}}, {"species": "H2O", "name": "water", "formula": "H2O", "smiles": "O", "spin": "singlet"}, {"species": "Y(OH)(acac)2", "name": "bis(acetylacetonato)(hydroxo)yttrium", "formula": "C10H15O5Y", "spin": "singlet", "starts_relaxed": {"by the learned potential": 32, "by DFT, until clearly higher": 1}, "in_PBE0-D3(BJ)": {"bonds_to_the_centre": [{"ligand": "OH", "count": 1, "distances_Å": {"Y–O": 2.014}, "bond_order": 0.96, "relaxed_force_constant_N_per_m": 302, "ligand's_intrinsic_charge_e": -0.47}, {"ligand": "acac", "count": 2, "binds": "by 2 of its 2 possible donor atoms", "distances_Å": {"Y–O": [2.237, 2.237]}, "sum_of_those_bonds'_orders": 0.88, "ligand's_intrinsic_charge_e": -0.49}], "angles_degrees": {"O–Y–O": [76, 89, 111, 138]}, "centre's_charge_e": {"intrinsic": 1.44, "Bader": 2.31}, "dipole_moment_D": 2.37, "highest_filled_level_eV": -6.64, "orbital_gap_eV": 5.25, "zero_point_energy_kJ_per_mol": 622.0, "entropy_at_298_K_J_per_mol_K": 617, "strongest_harmonic_infrared_bands_[cm⁻¹,km/mol]": [[275, 256], [1451, 378], [1511, 352], [1576, 936], [1648, 1221]], "atoms_Å": "Y 0.000 0.000 0.000; O -0.233 0.603 -1.907; H -0.345 0.888 -2.807; C -1.978 2.858 2.965; C -0.834 2.209 2.246; O -1.140 1.311 1.410; C 0.474 2.619 2.527; C 1.612 2.094 1.906; C 2.963 2.627 2.277; O 1.596 1.182 1.030; H -2.557 2.088 3.478; H -2.642 3.318 2.230; H -1.654 3.610 3.681; H 0.613 3.397 3.264; H 3.589 1.800 2.618; H 2.917 3.393 3.048; H 3.439 3.038 1.384; C -2.567 -3.652 0.971; C -1.297 -2.911 0.680; O -1.409 -1.665 0.498; C -0.089 -3.615 0.624; C 1.150 -3.029 0.346; C 2.376 -3.890 0.295; O 1.327 -1.796 0.124; H -3.257 -3.513 0.136; H -2.406 -4.716 1.136; H -3.040 -3.213 1.851; H -0.117 -4.681 0.799; H 2.166 -4.935 0.514; H 2.824 -3.809 -0.698; H 3.109 -3.506 1.007"}}, {"species": "Hacac", "name": "acetylacetone (enol)", "formula": "C5H8O2", "smiles": "CC(=O)/C=C(/C)O", "spin": "singlet"}], "run_times": ["search over shapes, conformers and spins, with the learned potential OrbMol-v2, 4 runs (3 to 43 atoms): 13 to 572 s each on 4 vCPUs (AMD EPYC).", "PBE0-D3(BJ) relaxations and vibrations, in the DFT code (43 atoms): 573 s on 32 vCPUs (AMD EPYC).", "single points in four functionals, with PBE0's charges and bond orders, in the DFT code (43 atoms): 296 s on 32 vCPUs (AMD EPYC).", "PBE0-D3(BJ) relaxations and vibrations, in the DFT code, 2 runs (3 to 15 atoms): 7 to 47 s each on 4 vCPUs (AMD EPYC).", "single points in four functionals, with PBE0's charges and bond orders, in the DFT code, 2 runs (3 to 15 atoms): 13 to 66 s each on 4 vCPUs (AMD EPYC).", "PBE0-D3(BJ) relaxations and vibrations, in the DFT code (31 atoms): 423 s on 16 vCPUs (AMD EPYC).", "single points in four functionals, with PBE0's charges and bond orders, in the DFT code (31 atoms): 241 s on 16 vCPUs (AMD EPYC).", "PBE0 single points without and with spin–orbit coupling, in the DFT code, 2 runs (31 to 43 atoms): 38 to 54 s each on 16 vCPUs (AMD EPYC).", "PBE0 single points without and with spin–orbit coupling, in the DFT code, 2 runs (3 to 15 atoms): 3 to 7 s each on 4 vCPUs (AMD EPYC).", "search for the saddle point, with the learned potential OrbMol-v2 (46 atoms): 2,331 s on 4 vCPUs (AMD EPYC)."]}